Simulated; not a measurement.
{"formula": "HfTiCoIr", "space_group": "F-43m", "property": "plasma frequency and Fermi velocity", "method": {"name": "r²SCAN", "program": "The DFT code and BoltzTraP2 26.3.1", "known_error": "In our tests on 28 metals, its plasma frequencies missed the measured ones by 13% in the median and were mostly too high, most of all in the magnets Fe and FeSn, at 1.7 and 2.6 times the measured."}, "notes": ["BoltzTraP2 interpolated the bands from 286 irreducible k-points. The sums over the Fermi surface are at 300 K, without spin–orbit coupling. The plasma frequency is Drude's, unscreened. All electrons are taken to have one mean free path λ, which isn't calculated. Correlations that make electrons heavier are left out.", "These are the figures of the magnetic order that is given, and can change much with that order.", "The remaining notes are on the crystal's structure and ground state.", "r²SCAN puts the magnetic metals Cr, Fe and Co too low in energy beside many of their compounds, so one that has been made can seem unstable, most of all where that element is among its competing phases.", "r²SCAN can give a metal moments that are too large, or that the real one lacks, and can choose the wrong order."], "values": {"plasma_frequency_eV": 3.54, "rms_fermi_velocity_1e5_m_per_s": 3.58, "resistivity_times_mean_free_path_1e-16_ohm_m2": 15.1, "spin_polarisation_of_current_percent": 36}, "structure": {"cell": {"a": 6.295}, "sites": [["Hf", "4a", 0, 0, 0], ["Ti", "4b", 0.5, 0.5, 0.5], ["Co", "4c", 0.25, 0.25, 0.25], ["Ir", "4d", 0.75, 0.75, 0.75]], "relaxed_in": "r²SCAN", "starting_structure": "a calculated one from the Alexandria database"}, "ground_state": {"method": "r²SCAN", "program": "dft", "energy_above_hull_meV_per_atom": 30, "magnetic_order": "ferromagnetic"}, "notes_on_the_results": {"notes": ["The mean plasma frequency is 2.92 eV for the majority spin and 2.00 eV for the minority spin, which add in squares. In these sums the two spins have 0.49 and 0.09 states per eV and atom, with root-mean-square velocities of 3.22 and 5.05 × 10⁵ m/s. With one relaxation time, the current's spin polarisation is 36%, in favour of the majority spin."]}, "run_times": {"this_property": ["r²SCAN single point with band energies, 3 runs (4 atoms, 3,456 k-points, spin-polarised): from 34 s (bands at 56 k-points) to 53 s (bands at 286 k-points) on 4 vCPUs (AMD EPYC), summing to 2.2 min.", "r²SCAN single point with band energies, 2 runs (4 atoms, 3,456 k-points, bands at 320 k-points, spin-polarised): 19 to 22 s each on 16 vCPUs (AMD EPYC).", "BoltzTraP2, band interpolation and Boltzmann transport, 3 runs (4 atoms, 7 bands): from 8 s (56 irreducible k-points) to 10 s (120 irreducible k-points) on 4 vCPUs (AMD EPYC), summing to 27 s.", "Together these used 21 vCPU-minutes."]}}